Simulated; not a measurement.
{"formula": "Sr2MnPd3Sn4", "space_group": "P-4m2", "property": "magnetic ground state among collinear orders", "method": {"name": "r²SCAN", "program": "dft", "known_error": "On metals of V to Ni other than oxides and halides in our tests, it told rightly whether a magnet has a net moment or is an antiferromagnet in 82 of 96, made strong magnets' net moments 14% too large on average, and gave moments to 13 of 22 that have no magnetic order. Its competing phases and elements may have used any of our builds. Put on one zero, their energies agreed within 0.13 meV per atom in nine of ten, but about one magnetic run in fifty ended in another state."}, "notes": ["The moments are spins alone, and a site's is that within a sphere whose radius is about 0.4 of its atom's shortest bond.", "A label such as Sn3 counts that element's sites, in the structure's order.", "The values with spin–orbit coupling rest on a further run, with no atom moved and the spins started along c. All the others leave it out.", "Plain r²SCAN's moments in the antiferromagnetic metals that we tested were about right where the measured ones are large, but 1 to 2 μB too high where those are about 2 μB or less. Plain r²SCAN also gives moments, small or large, to many metals that have no magnetic order."], "caution": "Some of these results are doubtful; see the notes after them.", "values": {"magnetic_order": "antiferromagnetic", "kind_of_order_is_decided_in_this_method": true, "net_moment_μB_per_formula_unit": 0.0, "site_moments_μB": {"Mn": [4.01, -4.01], "Sn3": [0.09, -0.09]}, "with_spin_orbit": {"sizes_of_spin_moments_μB": {"Mn": 4.02}}, "without_it_on_the_same_k_points": {"sizes_of_spin_moments_μB": {"Mn": 4.02}}, "list_of_orders": [{"order": "the ground state's order (spins opposed in none of the Mn–Mn pairs at 4.60 Å and all at 11.15 Å)", "energy_meV_per_magnetic_atom": -4.5}, {"order": "spins opposed in none of the Mn–Mn pairs at 4.60 Å and half at 11.15 Å", "energy_meV_per_magnetic_atom": -1.7}, {"order": "parallel spins", "energy_meV_per_magnetic_atom": 0}, {"order": "spins opposed in 1/4 of the Mn–Mn pairs at 4.60 Å and all at 11.15 Å", "energy_meV_per_magnetic_atom": 30}, {"order": "spins opposed in all of the Mn–Mn pairs at 4.60 Å and none at 11.15 Å", "energy_meV_per_magnetic_atom": 116}]}, "structure": {"cell": {"a": 4.578, "c": 11.236}, "sites": [["Sr", "2g", 0, 0.5, 0.2474], ["Mn", "1a", 0, 0, 0], ["Pd", "1b", 0.5, 0.5, 0], ["Pd", "2g", 0, 0.5, 0.6286], ["Sn", "1c", 0.5, 0.5, 0.5], ["Sn", "1d", 0, 0, 0.5], ["Sn", "2g", 0, 0.5, 0.869]], "relaxed_in": "r²SCAN", "starting_structure": "a calculated one from the Alexandria database"}, "ground_state": {"method": "r²SCAN", "program": "dft", "energy_above_hull_meV_per_atom": 36}, "notes_on_the_results": {"notes": ["By their coarse meshes of k-points, the list's energies can be several meV off.", "Spins are parallel out to 10.24 Å, and opposed in all of the Mn–Mn pairs at 11.24 Å and in all at 12.13 Å. The spins form alternating (001) layers, 11.2 Å apart.", "This is the lowest state found from eight collinear starts. The list's distances and energies, per Mn, are from rougher runs with fewer k-points, on the structure relaxed from parallel spins. With the two compared states relaxed and with the full k-points, this state lies 4.4 meV per Mn below parallel spins. The list leaves out further states, from +54 up."]}}